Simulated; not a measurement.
{"step": "Ti(N(CH3)2)* → Ti(CH3NCH2)* + H*", "face": "C49-TiSi₂(021)", "about": "Part of a network of reactions for the thermal atomic layer deposition of TiSi2 on itself. The slab was cut from the crystal at rev-vdW-DF2's lattice (a = 3.537, b = 13.585, c = 3.572 Å), and is 8.6 Å thick, with its lowest 56% of atoms held and Si outermost. In rev-vdW-DF2 it had the lowest surface energy, by only 0.1%, of 34 endings of 9 low-index faces that aren't polar, each in its smallest cell, at chemical potentials midway between those of the film's equilibria with its two neighbouring solids. In rev-vdW-DF2's tests of this slab with Cl, CO and an adatom, a finer k-mesh than the energies' moved an energy of adsorption by up to 0.010 eV (0.7%), a wider cell (where the site was the same) by 0.01 eV (0.8%), and more held layers by 0.04 eV (3.3%), where the percentages are of those energies' mean size. By rev-vdW-DF2's static energies this ending would take up more Si even at the film's Si-poor limit, so a lone fragment here binds to a face that would probably be partly covered. The solid TiSi2 of a cycle's reactions is the usual form, against which this one's static energy is -0.015 eV an atom in rev-vdW-DF2. The film is taken to be this form of the crystal, though it may grow in another, or be amorphous.", "method": "Plane-wave PAW DFT in our DFT code. rev-vdW-DF2 made the structures and vibrations, from starts that learned potentials proposed, and r²SCAN+rVV10, optB88-vdW and RPBE are single points on those structures. optB88-vdW is close kin to rev-vdW-DF2, so their agreement shows little, and RPBE has no dispersion, so it binds large fragments too weakly. A star marks what is adsorbed. Each fragment is alone in its cell on a clean face, where a film that grows is crowded and rough. Energies are electronic, with no zero-point energy unless they say so. The slab is Ti30Si60, with its lowest 50 atoms held, in a cell of 1.36 nm² by 27.5 Å, with a dipole correction. Its k-mesh is 2×2 shifted for structures and 3×3 for energies, which are extrapolated from a Gaussian smearing of 0.2 eV. Each energy had a search for lower electronic states. rev-vdW-DF2's also tested for a magnet, and the other methods have spin only where it found one. Wavenumbers are with the slab held still, so by the reduced mass the stretch of a bond to one of its atoms is too low, by up to about half where that atom is much the lighter. Reactants and products are each at their lowest found, and apart, from runs that aren't among those timed here. Atoms count as bonded within 1.22 times the sum of their covalent radii plus 0.1 Å, and hollows of different stacking aren't told apart.", "search": "The learned potential PET-MAD began 18 scans and 40 guesses with the bonds half made, and refined the lowest, which it also tried at 24 other places. Another learned potential climbed from 32 copies of the lowest tops. DFT tried 4 of the lowest paths, and a lower one may exist. Moves between sites and conformers are taken to be faster than the step. One calculator jumped between all these structures, which is the likely cause of any warning on its trajectory's energy.", "known_errors": ["Against 15 barriers of small molecules on Ru, Rh, Ir and NiAl, derived from measurements (three are those of functionals that match molecular beams, one of them RPBE), the mean absolute error was 0.41 eV (46% of the mean size) in rev-vdW-DF2, 0.50 (55%) in r²SCAN+rVV10, 0.35 (39%) in optB88-vdW and 0.16 (18%) in RPBE. On average rev-vdW-DF2 put the 7 from the gas 0.56 eV (77%) too low, the 5 splittings on the surface 0.29 eV (31%) too low and the 3 recombinations 0.28 eV (22%) too high. In rev-vdW-DF2, 29 differences between them of over 0.2 eV (0.87 on average) were 58% off, and 86% had the right sign. So rev-vdW-DF2 missed our pass mark (0.2 eV and 25%, with differences under 50% off and 85% right in sign). RPBE met it. Trends between faces are barely tested. No measured case had a halogen, a precursor or a large ligand, or was on Mo or a silicide.", "In all 26 whole reactions that were checked against tabulated enthalpies (of metal halides, carbonyls and RuO₄), all four methods put the way from the gaseous precursor to the film too far uphill, by a mean 1.6 to 1.9 eV a molecule (47% to 57% of the mean size). Their spread doesn't show this error, and how it's shared among the steps is unknown.", "A random 162 steps were searched again on PET-MAD alone, about three times as hard and from another seed. In rev-vdW-DF2 its top was over 0.1 eV lower (about 14% of a typical barrier) in 24, and that much higher in 11. Only 10 of the lower ones were converged saddles that lead to the products, and those were at most 0.5 eV lower.", "As a test of the program alone, VASP made r²SCAN+rVV10 single points on the same structures for 1099 steps of smaller fragments without spin. Its barriers differed from our DFT code's by a mean 0.004 eV (0.6% of their mean size), and by at most 0.03."], "outcome": "The top is a saddle that was converged on DFT's forces, with a negative curvature along its mode. DFT relaxations from its two sides gave the structures before and after it. Those could stop at 0.05 eV/Å, so either may be a shelf and no true minimum.", "top_above_the_reactants_eV": {"rev-vdW-DF2": 0.99, "r²SCAN+rVV10": 1.05, "optB88-vdW": 1.05, "RPBE": 1.19, "range": "0.20 eV, 19% of their mean size (0.06 eV without RPBE)"}, "reaction_energy_eV": {"rev-vdW-DF2": 0.18, "r²SCAN+rVV10": 0.11, "optB88-vdW": 0.24, "RPBE": 0.33, "range": "0.22 eV, 102% of their mean size (0.13 eV without RPBE)", "signs": "agree"}, "rates": {"about": "By transition-state theory, at kT/h over the highest in free energy of the top and the two sides, with no tunnelling, diffusion or count of equivalent paths. Where two fragments meet, a constant is per site, and is to be multiplied by both coverages. The adsorbate's atoms vibrate harmonically on a rigid slab, with imaginary modes and those under 50 cm⁻¹ raised to that, which understates the entropy of what is loosely bound.", "°C": [200, 300, 400], "forward": {"rev-vdW-DF2_zero_point_change_to_the_top_eV": -0.16, "rev-vdW-DF2_prefactor_over_the_top_at_300_°C_per_s": "1.3e+12", "log10_rate_constant_per_s": {"rev-vdW-DF2": [3.2, 4.8, 5.9], "r²SCAN+rVV10": [2.6, 4.3, 5.5], "optB88-vdW": [2.6, 4.3, 5.5], "RPBE": [1.1, 3.1, 4.5], "range": [2.1, 1.7, 1.4], "range_without_RPBE": [0.6, 0.5, 0.4]}}, "backward": {"rev-vdW-DF2_zero_point_change_to_the_top_eV": -0.03, "rev-vdW-DF2_prefactor_over_the_top_at_300_°C_per_s": "2.0e+13", "log10_rate_constant_per_s": {"rev-vdW-DF2": [4.9, 6.4, 7.5], "r²SCAN+rVV10": [3.6, 5.3, 6.6], "optB88-vdW": [4.9, 6.4, 7.5], "RPBE": [4.4, 6.0, 7.2], "range": [1.3, 1.1, 0.9], "range_without_RPBE": [1.3, 1.1, 0.9]}}}, "in_rev-vdW-DF2": {"apart": {"Ti(N(CH3)2)*": "Ti to 4 Si and 2 Ti", "Ti(CH3NCH2)*": "Ti to 4 Si and 2 Ti; C to 1 Si", "H*": "H to 1 Si"}, "along_the_path": {"before": {"eV_against_the_top_on_the_structures_mesh": -0.98, "parting_C2–H3_Å": 1.1, "bonded": "Ti to 4 Si and 2 Ti"}, "top": {"eV_against_the_top_on_the_structures_mesh": 0.0, "parting_C2–H3_Å": 1.79, "bonded": "Ti to 4 Si and 2 Ti; H to 1 Ti"}, "after": {"eV_against_the_top_on_the_structures_mesh": -0.38, "parting_C2–H3_Å": 2.98, "bonded": "Ti to 4 Si and 2 Ti; H to 1 Ti"}}, "at_the_top": {"bonds_to_the_slab_Å": {"Ti1–Si(s)": [2.47, 2.55, 2.65, 3.02], "Ti1–Ti(s)": [2.79, 2.94], "H3–Ti(s)": [1.96]}, "own_bonds_Å": {"Ti1–C2": 2.4, "Ti1–H3": 1.83, "Ti1–N6": 2.05, "C2–N6": 1.34, "N6–C7": 1.46}, "bader_charge_e": 0.7, "bader_charges_e": {"Ti1": 1.27, "C2": 0.44, "N6": -1.15, "C7": 0.32}, "work_function_eV": {"clean": 4.95, "with_it": 4.27}, "d_band_centre_of_the_bonded_atoms_when_clean_eV": 1.01, "largest_move_of_a_slab_atom_Å": 0.24, "wavenumbers_cm-1": "314i 56 68 129 146 152 174 208 244 369 447 496 518 796 917 1058 1073 1091 1187 1318 1360 1395 1422 1440 1473 2907 2948 2966 3015 3064", "structure_Å": "Ti1 0.00 0.00 0.70; C2 1.42 -0.16 2.62; H3 1.82 -0.18 0.87; H4 1.57 -1.24 2.61; H5 2.30 0.46 2.89; N6 0.18 0.32 2.72; C7 -0.03 1.65 3.29; H8 0.88 2.28 3.23; H9 -0.32 1.54 4.34; H10 -0.85 2.17 2.76; Si(s) -0.39 -0.29 -1.91; Ti(s) -0.57 2.26 -1.09; Ti(s) 2.18 -0.11 -1.05; Si(s) -2.34 0.33 -0.26; Si(s) 0.41 -2.24 -0.28; Si(s) 1.81 2.32 0.02"}}, "run_times": ["a search for a fragment's poses with the learned potential PET-MAD (100 atoms): 940 s on 16 vCPUs (Intel Xeon).", "a search for a step's saddles with the learned potential PET-MAD (100 atoms): 1,684 s on 16 vCPUs (AMD EPYC).", "rev-vdW-DF2 search for a saddle and its ends in our DFT code, with the learned potential PET-MAD choosing the steps, 2 runs (100 atoms): 514 to 3,092 s each on 16 vCPUs (AMD EPYC, Intel Xeon).", "rev-vdW-DF2 relaxation of a slab in our DFT code (90 atoms): 52 s on 16 vCPUs (Intel Xeon).", "rev-vdW-DF2 single point on a slab in our DFT code, with a search for lower electronic states, 3 runs (90 to 100 atoms): 22 to 975 s each on 16 vCPUs (AMD EPYC, Intel Xeon).", "r²SCAN+rVV10 single point on a slab in our DFT code, with a search for lower electronic states, 2 runs (90 to 100 atoms): 124 to 181 s each on 16 vCPUs (AMD EPYC).", "optB88-vdW single point on a slab in our DFT code, with a search for lower electronic states, 2 runs (90 to 100 atoms): 51 to 68 s each on 16 vCPUs (AMD EPYC, Intel Xeon).", "RPBE single point on a slab in our DFT code, with a search for lower electronic states, 2 runs (90 to 100 atoms): 38 to 49 s each on 16 vCPUs (AMD EPYC).", "searches for saddles and their ends with a learned potential, and not DFT (100 atoms): 41 s on one shared H100.", "rev-vdW-DF2 force constants of an adsorbate by finite differences in our DFT code, 2 runs (100 atoms): 578 to 1,256 s each on 16 vCPUs (AMD EPYC, Intel Xeon)."]}